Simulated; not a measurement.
{"formula": "Sc2Ir3Ga5", "space_group": "Cmc2_1", "property": "Mössbauer parameters", "of": {"nucleus": "193Ir"}, "method": {"name": "r²SCAN", "program": "dft", "known_error": "These runs use's own PAW data, which differ from the ground state's."}, "notes": ["Spin–orbit coupling is left out, which can move the gradients at and beside Ir. In our tests it moved some heavy elements' by next to nothing, and Bi's in Bi₂Se₃ by over half."], "structure": {"cell": {"a": 4.188, "b": 23.794, "c": 6.668}, "sites": [["Sc", "4a", 0, 0.0233, 0], ["Sc", "4a", 0, 0.3214, 0.0985], ["Ir", "4a", 0, 0.1097, 0.7511], ["Ir", "4a", 0, 0.2733, 0.615], ["Ir", "4a", 0, 0.4526, 0.779], ["Ga", "4a", 0, 0.0989, 0.3742], ["Ga", "4a", 0, 0.2053, 0.9083], ["Ga", "4a", 0, 0.2088, 0.316], ["Ga", "4a", 0, 0.3766, 0.5134], ["Ga", "4a", 0, 0.4475, 0.1651]], "relaxed_in": "r²SCAN", "starting_structure": "a calculated one from the Alexandria database"}, "values": {"sites": {"Ir1": {"isomer_shift_mm_per_s": 1.2, "quadrupole_splitting_mm_per_s": 3.25, "Vzz_1e21_V_per_m2": 19.9, "asymmetry": 0.61, "Vzz_axis": "at 79° to its shortest bond (to Ga)"}, "Ir2": {"isomer_shift_mm_per_s": 0.59, "quadrupole_splitting_mm_per_s": -1.73, "Vzz_1e21_V_per_m2": -11.1, "asymmetry": 0.22, "Vzz_axis": "along a"}, "Ir3": {"isomer_shift_mm_per_s": 0.98, "quadrupole_splitting_mm_per_s": 2.07, "Vzz_1e21_V_per_m2": 13.4, "asymmetry": 0.12, "Vzz_axis": "at 53° to its shortest bond (to Ga)"}}, "mean_isomer_shift_mm_per_s": 0.92}, "ground_state": {"method": "r²SCAN", "program": "dft", "energy_above_hull_meV_per_atom": 50, "magnetic_order": "none"}, "notes_on_the_results": {"notes": ["The parameters are for atoms at rest. Velocities are for the γ ray of 73 keV. The splitting has the sign of eQVzz, for the ground level's tabulated quadrupole moment Q of +751 mb (Stone, IAEA, INDC(NDS)-0833, 2021). A site's number counts its element's sites in the structure's order.", "By Löwdin's projections in the DFT code, Ir1's d orbitals hold 8.16 electrons, and dxy + dx²−y² − (dxz + dyz)/2 − dz² is −0.08, with z along the axis of Vzz; Ir2's d orbitals hold 8.16 electrons, and dxy + dx²−y² − (dxz + dyz)/2 − dz² is +0.01, with z along the axis of Vzz; Ir3's d orbitals hold 8.20 electrons, and dxy + dx²−y² − (dxz + dyz)/2 − dz² is −0.01, with z along the axis of Vzz. These counts move charge from anions to cations, so they compare only between sites with like neighbours, and to about 0.03 electron. A positive imbalance makes Vzz more positive, but uneven p orbitals, which aren't counted, often outweigh it.", "The isomer shift is against Ir metal, from the density at the nucleus by a straight line that is fitted to the measured shifts of 7 sites. So few sites make the known error itself unsure, and five of them are complex ions, which we calculated in salts of our own choice."]}, "run_times": {"this_property": ["r²SCAN single point with electric field gradients (20 atoms, 560 k-points): 4.0 min on 4 vCPUs (Intel Xeon).", "r²SCAN single point with electric field gradients on a coarser k-mesh as a check (20 atoms, 336 k-points): 4.5 min on 4 vCPUs (Intel Xeon).", "r²SCAN single point (20 atoms, 336 k-points): 71 s on 16 vCPUs (Intel Xeon).", "Together these used 53 vCPU-minutes."]}}